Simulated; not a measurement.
{"formula": "Tl4Mg3SnF12", "space_group": "Im-3m", "property": "band gap", "method": {"name": "HSE06, without phonons or spin–orbit coupling, but for the values that name the coupling", "program": "dft", "known_error": "In our tests on ten halides of Tl or Pb, HSE06 without spin–orbit coupling missed the measured gap by 0.3 eV on average, either way."}, "notes": ["Whether the gap is direct is left open, since the calculated cell is nearly 4 copies of a smaller one, whose bands it folds together.", "The change that spin–orbit coupling makes to the gap is from HSE06 made self-consistent with it.", "In our tests on five halides of Tl or Pb, HSE06's gap with the coupling was 0.4 to 1.0 eV narrower than the measured one."], "structure": {"cell": {"a": 8.453}, "sites": [["Tl", "8c", 0.25, 0.25, 0.25], ["Mg", "6b", 0, 0.5, 0.5], ["Sn", "2a", 0, 0, 0], ["F", "12d", 0.25, 0, 0.5], ["F", "12e", 0.2739, 0, 0]], "relaxed_in": "r²SCAN", "starting_structure": "a calculated one from the Alexandria database"}, "values": {"band_gap_eV": 4.3, "gap_type": null, "least_direct_gap_eV": null, "band_gap_with_spin_orbit_eV": 4.07}, "ground_state": {"method": "r²SCAN", "program": "dft", "energy_above_hull_meV_per_atom": 55, "band_gap_eV": 3.57, "band_gap_with_spin_orbit_eV": 3.31, "magnetic_order": "none"}, "run_times": {"this_property": ["HSE06 single point with band energies, 2 runs (20 atoms, 3×3×3 k-mesh): 25 s (bands at 2 k-points) and 26 s (bands at 5 k-points) on 16 vCPUs (Intel Xeon).", "HSE06+SOC single point with band energies (20 atoms, 3×3×3 k-mesh, bands at 2 k-points): 2.0 min on 32 vCPUs (Intel Xeon).", "Together these used 77 vCPU-minutes."]}}